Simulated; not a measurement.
{"formula": "BaAgP3O9", "space_group": "P2_12_12_1", "property": "point defect", "of": {"defect": "interstitial H"}, "method": {"name": "r²SCAN supercell at one k-point, searched from several starting structures in PBEsol, corrected for its size, and set against HSE06's band edges", "program": "VASP 6.6.1, with our DFT code for the band edges and the permittivity, and pydefect 0.10.1 for the correction", "known_error": "Hydrogen's levels were 0.07 eV from measured ones on average in eight semiconductors, though in wide gaps it came out deep where a shallow state is also seen; formation energies were 0.5 eV off for Schottky and Frenkel pairs, nearly all in halides, and a like calculation of neutral oxygen vacancies was 0.8 eV off."}, "notes": ["Charges from +1 to −1 were calculated, in a supercell of 112 atoms whose images lie 11.8 Å apart. There, at one mean-value k-point, away from Γ, VASP relaxed twelve defect structures with PBEsol, and then, with r²SCAN, the best at each charge that the defect held. A relaxation stops, often at its first step in the second functional, once it is predicted to gain under 4 meV more in the first or 8 meV in the second, and that gain is counted. One that runs out of steps may have up to 50 meV left. The size correction (after Kumagai and Oba) uses a static permittivity of 6.3 to 7.2 by axis.", "Only its likeliest places were calculated, so a lower one may have been missed. Only the nearest neighbours are listed, so longer bonds may be left out. HSE06 often makes so wide a gap too narrow, by a few tenths of an eV or, in the widest, by over 2 eV, so levels may lie further from one edge or both than is given, and one just inside the true gap may be missed. The edges' error also passes into the formation energies of charged states, and of those with a shallow or localised carrier.", "The remaining notes are on the crystal's structure and ground state.", "r²SCAN puts Cu's and Ag's filled d levels too high, so such a compound's gap is typically 0.8 to 1.5 eV too narrow, and can close."], "caution": "Some of these results are doubtful; see the notes after them.", "values": {"host_band_gap_eV": 5.13, "stable_charges": [1, -1], "transition_levels": [{"charges": "+1/-1", "above_valence_band_eV": 3.09, "below_conduction_band_eV": 2.03}], "formation_energy_with_fermi_level_at_valence_band_top_eV": {"+1": -0.88, "-1": 5.31}, "formation_energy_with_fermi_level_in_mid_gap_eV": 1.69, "growth_for_these_energies": {"favours_the_defect": "most", "chemical_potentials_from_elements_at_0_K_eV": {"H": -0.85}, "in_equilibrium_with": ["elemental Ag", "solid BaP₂O₆ from the Materials Project", "solid HPO₃ from our own calculations"]}}, "structure": {"cell": {"a": 5.91, "b": 11.113, "c": 12.358}, "sites": [["Ag", "4a", 0.1029, 0.0166, 0.3665], ["Ba", "4a", 0.0958, 0.3904, 0.4187], ["P", "4a", 0.0896, 0.2956, 0.6854], ["P", "4a", 0.1055, 0.6537, 0.6432], ["P", "4a", 0.1113, 0.9138, 0.6317], ["O", "4a", -0.0075, 0.0627, 0.9308], ["O", "4a", 0.0139, 1.001, 0.5526], ["O", "4a", 0.0837, 0.1797, 0.763], ["O", "4a", 0.0766, 0.4021, 0.7732], ["O", "4a", 0.1062, 0.7815, 0.5806], ["O", "4a", 0.1154, 0.7979, 0.886], ["O", "4a", 0.1633, 0.0587, 0.1796], ["O", "4a", 0.1733, 0.3673, 0.1978], ["O", "4a", 0.1886, 0.6994, 0.1287]], "relaxed_in": "r²SCAN", "starting_structure": "a measured one from the Crystallography Open Database"}, "ground_state": {"method": "r²SCAN", "program": "our DFT code", "energy_above_hull_meV_per_atom": 0, "magnetic_order": "none"}, "notes_on_the_results": {"notes": ["Aligned by the mean electrostatic potential, HSE06's valence-band top lies 1.03 eV below r²SCAN's, and its conduction-band bottom 0.46 eV above r²SCAN's, whose gap is 3.65 eV with the supercell's settings. Unless it is said below, a deep level stays put while those edges move, so its depth changes by that edge's shift.", "The level (+1/−1) takes more than one electron at once (negative U), and there the charge 0 lies 0.88 eV higher with its electron self-trapped (and its self-interaction taken out).", "At a charge of +1, it has 1 O at 1.06 Å, and 2 O atoms have moved 0.7 to 0.8 Å towards it. At a charge of −1, it has 1 P at 1.45 Å.", "From H₂ gas at 1000 K and 1 bar, whatever else that would form, H⁺ costs −1.02 eV with the Fermi level at the valence-band top.", "These further numbers aren't settled. The distortion that traps the electron costs 1.44 eV, so that its light would peak at 2.53 eV.", "With the Fermi level at the valence-band top, the formation energy is 3.10 eV at a charge of 0. By these runs that charge is never stable.", "H₂ and O₂ are taken as no richer than at 1000 K and 1 bar, and all else is at 0 K. Steam and hydrogen's other gaseous compounds are counted only as solids at 0 K, so in a crystal that hydrogen reduces easily the true formation energy is higher. With the Fermi level less than 0.88 eV above the valence-band top its energy is below zero, so it would form until it had pushed the Fermi level back."]}, "run_times": {"this_property": ["Our DFT code, r²SCAN single point (56 atoms, 12 k-points): 60 s on 4 vCPUs (AMD EPYC).", "Our DFT code, HSE06 single point with band energies (56 atoms, 8 k-points, bands at 1 k-point): 4.8 min on 32 vCPUs (AMD EPYC).", "Our DFT code, r²SCAN single point with band energies (56 atoms, 45 k-points, bands at 4 k-points): 41 s on 16 vCPUs (AMD EPYC).", "Our DFT code, r²SCAN DFPT Γ-point phonons, permittivity and Born charges with their ground state (56 atoms, 12 k-points, further k-points of its own for the field's response): 6.8 min on 16 vCPUs (AMD EPYC).", "pydefect, finite-size charge corrections, 16 runs: 2 to 4 s each on 4 vCPUs, summing to 44 s.", "Its runs, timed or not, include those on the perfect crystal, and any on an element, but not those behind its hull of competing phases."]}}